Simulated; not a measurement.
{"material": "amorphous Al₂Hf₂O₇ on InAs", "family": "amorphous insulators on silicon, germanium and other cubic channels", "design": {"channel": "InAs", "host": "Al", "guest": "Hf", "share": 0.5, "nitrogen": 0}, "what": "one cell of amorphous Al₂Hf₂O₇", "formula": "Al20Hf20O70", "method": "Quenched from the melt with the learned potential PET-MAD, which also gave the vibrations, and relaxed with its cell in r²SCAN (our DFT code). The gap with vibrations is from one snapshot, so its difference from the gap at rest is noisy. A gap is at Γ. It passes over one filled level for every 20 anions, and up to as many empty ones that are spread over fewer than ten atoms. The optical permittivity is from r²SCAN in VASP.", "check_against_measurements": {"summary": "This method failed its check, against internal photoemission from one group on 12 channels and photoemission from seven groups on silicon. Between channels, a change in the insulator's conduction edge over the channel's valence edge was 0.68 eV off (root mean square), where 0.5 was allowed and predicting no change gives 0.70. A change of insulator was 0.69 eV off for electrons, against 0.64, and 0.87 for holes, against 0.92. Without silica, both were about twice as far off as predicting no change. Against internal photoemission, the conduction edges of insulators other than silica lay 0.5 eV too low on silicon, on average, and 0.5 eV too high on germanium. Barriers for holes were 0.7 eV too high on average, and Al₂O₃'s and HfO₂'s on silicon 0.9 to 2.3 eV too high. Nine of the alloy channels weren't compared, SiGe among them. The channel's gap, which the barrier for electrons subtracts, is unchecked, as are the density, the permittivity and the bonds.", "properties": {}}, "caveats": ["By our own rule, a cell is partly crystallised if its cations' strongest Bragg peak is over half a perfect crystal's. Glassy ones have 0.15 to 0.4 of it, and some lie between.", "The hybrid's gaps of these glasses can miss those of real films by about 2 eV either way. Silica's is 9.9 eV against a measured 8.9 (Afanas'ev and Stesmans, 2000)."], "quench_ps": 13.8, "partly_crystallised": false, "density_g_cm3": 6.565, "optical_permittivity_zz": 3.478, "gap_ev": {"r2scan": 4.592, "hse06": 5.704, "dielectric_dependent_pbe0": 6.827, "dielectric_dependent_pbe0_with_vibrations": 6.602}, "cations": {"Al": {"anions_around": 4.9, "median_bond_angstrom": 1.833}, "Hf": {"anions_around": 6.4, "median_bond_angstrom": 2.109}}, "largest_force_left_ev_angstrom": 0.024, "structure_from_learned_potential": {"lattice_angstrom": [[11.041, 0.0, 0.0], [0.0, 11.041, 0.0], [0.0, 0.0, 11.041]], "sites_fractional": [["O", 0.2379, 0.8819, 0.723], ["Hf", 0.2799, 0.9246, 0.1065], ["O", 0.1365, 0.5898, 0.8914], ["O", 0.4862, 0.7944, 0.6649], ["O", 0.4114, 0.504, 0.4204], ["Hf", 0.0182, 0.2135, 0.6881], ["Hf", 0.538, 0.6345, 0.7341], ["Hf", 0.6999, 0.3283, 0.6494], ["Hf", 0.4416, 0.1491, 0.5379], ["O", 0.9648, 0.5021, 0.1998], ["Al", 0.0065, 0.9128, 0.4505], ["O", 0.571, 0.4643, 0.6746], ["O", 0.5481, 0.6755, 0.3447], ["O", 0.6994, 0.888, 0.5392], ["O", 0.6854, 0.7415, 0.8015], ["O", 0.3615, 0.5537, 0.6327], ["Al", 0.3922, 0.2608, 0.2716], ["O", 0.8635, 0.6223, 0.9374], ["O", 0.5038, 0.3688, 0.2504], ["O", 0.3902, 0.8007, 0.0142], ["Al", 0.5401, 0.5177, 0.3008], ["Al", 0.0993, 0.8129, 0.6494], ["Al", 0.4836, 0.9998, 0.2881], ["O", 0.3625, 0.6822, 0.8259], ["O", 0.1376, 0.8328, 0.0437], ["O", 0.1856, 0.1714, 0.7666], ["O", 0.274, 0.0621, 0.5322], ["Al", 0.862, 0.3696, 0.1798], ["O", 0.6904, 0.7786, 0.0464], ["O", 0.7797, 0.4047, 0.0428], ["Hf", 0.7985, 0.767, 0.6534], ["Al", 0.7704, 0.5544, 0.4522], ["O", 0.8971, 0.6258, 0.6965], ["O", 0.9434, 0.1393, 0.8571], ["O", 0.7153, 0.1642, 0.4303], ["Hf", 0.7091, 0.5656, 0.9985], ["O", 0.2949, 0.443, 0.8323], ["Al", 0.5567, 0.1008, 0.8137], ["O", 0.8428, 0.2023, 0.6399], ["O", 0.1417, 0.3117, 0.2722], ["Al", 0.2983, 0.9196, 0.4494], ["O", 0.5445, 0.5828, 0.9161], ["O", 0.7321, 0.2617, 0.2225], ["O", 0.4727, 0.0109, 0.1277], ["Hf", 0.3842, 0.8773, 0.829], ["Al", 0.1772, 0.2857, 0.432], ["Al", 0.0371, 0.4356, 0.3329], ["Al", 0.4149, 0.1246, 0.038], ["O", 0.3547, 0.7646, 0.4608], ["O", 0.8101, 0.9448, 0.7398], ["O", 0.95, 0.2467, 0.1072], ["Hf", 0.9912, 0.5116, 0.6076], ["O", 0.9026, 0.919, 0.9581], ["Al", 0.6237, 0.2897, 0.3457], ["Hf", 0.7175, 0.8954, 0.9126], ["O", 0.6747, 0.6577, 0.5599], ["O", 0.3297, 0.2591, 0.4191], ["O", 0.0139, 0.8615, 0.3012], ["O", 0.6118, 0.1401, 0.6635], ["O", 0.148, 0.6452, 0.6346], ["O", 0.7392, 0.3263, 0.8231], ["O", 0.3798, 0.2987, 0.6485], ["O", 0.1401, 0.4412, 0.47], ["Hf", 0.9864, 0.9333, 0.1297], ["Al", 0.9576, 0.976, 0.8105], ["O", 0.3212, 0.9432, 0.2886], ["O", 0.3177, 0.019, 0.953], ["O", 0.9515, 0.8107, 0.5594], ["O", 0.152, 0.8728, 0.5001], ["O", 0.4726, 0.2064, 0.9122], ["Hf", 0.9788, 0.6762, 0.2806], ["O", 0.0782, 0.2105, 0.5226], ["Al", 0.4055, 0.6437, 0.9834], ["Hf", 0.7644, 0.0543, 0.5688], ["O", 0.5041, 0.154, 0.3308], ["O", 0.0186, 0.817, 0.7939], ["Hf", 0.8163, 0.2284, 0.9517], ["O", 0.3238, 0.2054, 0.1407], ["O", 0.6766, 0.4575, 0.3688], ["O", 0.5507, 0.9446, 0.8544], ["O", 0.6007, 0.8932, 0.3077], ["Hf", 0.3231, 0.2671, 0.8146], ["O", 0.4652, 0.9717, 0.4696], ["O", 0.1239, 0.06, 0.1317], ["Al", 0.1271, 0.2301, 0.1242], ["O", 0.1749, 0.3187, 0.9964], ["Hf", 0.2664, 0.6072, 0.4642], ["O", 0.6969, 0.0933, 0.9229], ["O", 0.7971, 0.6905, 0.3367], ["O", 0.62, 0.5813, 0.1583], ["O", 0.5547, 0.3095, 0.5049], ["O", 0.0411, 0.3871, 0.7211], ["Hf", 0.0136, 0.7142, 0.944], ["Al", 0.2153, 0.469, 0.9744], ["Hf", 0.8544, 0.155, 0.3092], ["Al", 0.2212, 0.0383, 0.6807], ["O", 0.8135, 0.4421, 0.5721], ["Al", 0.2514, 0.5816, 0.7549], ["O", 0.3181, 0.5455, 0.0639], ["O", 0.0522, 0.0142, 0.6819], ["O", 0.9194, 0.3237, 0.3363], ["O", 0.9411, 0.7458, 0.1188], ["O", 0.1488, 0.6293, 0.3268], ["Hf", 0.5442, 0.8003, 0.4838], ["Al", 0.4497, 0.4262, 0.5656], ["O", 0.9073, 0.0356, 0.4493], ["O", 0.8461, 0.0213, 0.1899], ["Hf", 0.6692, 0.7505, 0.2265], ["O", 0.3982, 0.0703, 0.7283], ["O", 0.9407, 0.5528, 0.4284]]}, "structure_after_r2scan": {"lattice_angstrom": [[11.055, -0.113, 0.084], [-0.113, 11.076, -0.324], [0.084, -0.324, 10.814]], "sites_fractional": [["O", 0.2418, 0.8788, 0.7239], ["Hf", 0.2642, 0.9226, 0.1067], ["O", 0.1201, 0.5875, 0.9043], ["O", 0.4844, 0.7924, 0.6632], ["O", 0.4111, 0.4978, 0.4064], ["Hf", 0.0153, 0.1938, 0.668], ["Hf", 0.5438, 0.6399, 0.7301], ["Hf", 0.6919, 0.3317, 0.6384], ["Hf", 0.435, 0.1493, 0.534], ["O", 0.9654, 0.511, 0.1898], ["Al", 0.0144, 0.9184, 0.4745], ["O", 0.5686, 0.47, 0.6635], ["O", 0.5545, 0.6689, 0.3315], ["O", 0.6987, 0.8873, 0.5479], ["O", 0.6842, 0.7565, 0.8028], ["O", 0.3556, 0.5506, 0.6218], ["Al", 0.3979, 0.2499, 0.2722], ["O", 0.8404, 0.6086, 0.9501], ["O", 0.513, 0.3531, 0.2393], ["O", 0.3801, 0.8034, 0.0135], ["Al", 0.5444, 0.5109, 0.2864], ["Al", 0.1036, 0.8064, 0.654], ["Al", 0.494, 0.9905, 0.2775], ["O", 0.3613, 0.6804, 0.8232], ["O", 0.1176, 0.818, 0.0665], ["O", 0.182, 0.1786, 0.7427], ["O", 0.2687, 0.0561, 0.5249], ["Al", 0.8768, 0.3551, 0.1777], ["O", 0.6658, 0.8241, 0.0556], ["O", 0.7801, 0.3715, 0.0488], ["Hf", 0.8026, 0.7651, 0.6556], ["Al", 0.7727, 0.5554, 0.4485], ["O", 0.8972, 0.6256, 0.7089], ["O", 0.97, 0.1308, 0.852], ["O", 0.7361, 0.1927, 0.48], ["Hf", 0.7017, 0.5074, 0.9709], ["O", 0.2831, 0.4483, 0.8238], ["Al", 0.5458, 0.1115, 0.8145], ["O", 0.8307, 0.2079, 0.7002], ["O", 0.1549, 0.3286, 0.2549], ["Al", 0.3026, 0.9097, 0.4446], ["O", 0.5427, 0.5875, 0.9097], ["O", 0.7577, 0.2539, 0.2509], ["O", 0.4831, 0.0181, 0.1199], ["Hf", 0.3858, 0.872, 0.8276], ["Al", 0.1701, 0.2912, 0.414], ["Al", 0.0594, 0.46, 0.3168], ["Al", 0.4105, 0.1189, 0.0356], ["O", 0.3615, 0.7575, 0.4499], ["O", 0.8205, 0.9468, 0.7429], ["O", 0.9703, 0.2556, 0.079], ["Hf", 0.9877, 0.5076, 0.6075], ["O", 0.8952, 0.9291, 0.9693], ["Al", 0.63, 0.2932, 0.3419], ["Hf", 0.7093, 0.9135, 0.9174], ["O", 0.6774, 0.6559, 0.5614], ["O", 0.3217, 0.2547, 0.4167], ["O", 0.014, 0.8682, 0.3153], ["O", 0.5992, 0.149, 0.6656], ["O", 0.1467, 0.6421, 0.6393], ["O", 0.7193, 0.3699, 0.827], ["O", 0.383, 0.3015, 0.6503], ["O", 0.141, 0.4422, 0.473], ["Hf", 0.9743, 0.9418, 0.1457], ["Al", 0.9669, 0.9715, 0.8186], ["O", 0.3285, 0.9351, 0.2823], ["O", 0.3089, 0.0132, 0.952], ["O", 0.9572, 0.8021, 0.5641], ["O", 0.1595, 0.854, 0.4986], ["O", 0.4629, 0.2126, 0.9181], ["Hf", 0.9717, 0.6836, 0.2862], ["O", 0.0552, 0.2044, 0.4805], ["Al", 0.4059, 0.6467, 0.9816], ["Hf", 0.7533, 0.0513, 0.5991], ["O", 0.5087, 0.1462, 0.3363], ["O", 0.0233, 0.8161, 0.8074], ["Hf", 0.8308, 0.2392, 0.913], ["O", 0.3164, 0.1928, 0.1448], ["O", 0.6749, 0.4588, 0.364], ["O", 0.5455, 0.9594, 0.8519], ["O", 0.6054, 0.882, 0.3028], ["Hf", 0.3142, 0.2713, 0.8193], ["O", 0.467, 0.9668, 0.4718], ["O", 0.1205, 0.058, 0.1288], ["Al", 0.1345, 0.2293, 0.1119], ["O", 0.1975, 0.3142, 0.9838], ["Hf", 0.2699, 0.6029, 0.4579], ["O", 0.6999, 0.1151, 0.9083], ["O", 0.7956, 0.6876, 0.3439], ["O", 0.6268, 0.5668, 0.1397], ["O", 0.5503, 0.3106, 0.4963], ["O", 0.0262, 0.3694, 0.706], ["Hf", 0.9925, 0.7084, 0.952], ["Al", 0.2101, 0.4739, 0.9738], ["Hf", 0.8816, 0.1791, 0.3669], ["Al", 0.2297, 0.0328, 0.6811], ["O", 0.813, 0.438, 0.5644], ["Al", 0.2505, 0.5813, 0.7493], ["O", 0.3187, 0.5499, 0.0627], ["O", 0.062, 0.9967, 0.6728], ["O", 0.9437, 0.3443, 0.3318], ["O", 0.8994, 0.757, 0.1339], ["O", 0.1438, 0.6106, 0.3209], ["Hf", 0.5487, 0.7982, 0.4735], ["Al", 0.4441, 0.4244, 0.5578], ["O", 0.9066, 0.0369, 0.4979], ["O", 0.8707, 0.0467, 0.241], ["Hf", 0.6833, 0.7376, 0.2087], ["O", 0.3899, 0.0764, 0.7274], ["O", 0.9423, 0.5656, 0.4353]]}, "run_times": ["r²SCAN and HSE06 on the channel's crystal in our DFT code (8 atoms): 52 s on 16 vCPUs (AMD EPYC).", "melt, quench and vibrations of the glass with PET-MAD, 6 runs (110 atoms): 1,183 to 3,055 s each on 4 vCPUs (AMD EPYC, Intel Xeon).", "r²SCAN relaxation of the glass in our DFT code, 6 runs (110 atoms): 103 to 421 s each on 16 vCPUs (AMD EPYC, Intel Xeon).", "levels of the glass in our DFT code, once with HSE06 and twice with dielectric-dependent PBE0, 6 runs (110 atoms): 289 to 497 s each on 16 vCPUs (AMD EPYC).", "melt and quench of the insulator on the channel with PET-MAD, 10 runs (265 atoms): 637 to 1,677 s each on 16 vCPUs (AMD EPYC, Intel Xeon).", "r²SCAN relaxation of the stack in our DFT code, 10 runs (265 atoms): 443 to 1,024 s each on 16 vCPUs (AMD EPYC, Intel Xeon)."]}